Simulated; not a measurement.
{"fragment": "Al(CH3)3", "formula": "AlC3H9", "covered_by": "N(CH3)2*, 5 in the cell, or 3.6 a nm²", "face": "Al₃Ta(110)", "about": "Part of a network of reactions for the thermal atomic layer deposition of Al3Ta on itself. The slab was cut from the crystal at rev-vdW-DF2's lattice (a = 3.846, c = 8.550 Å), and is 8.1 Å thick, with its lowest 57% of atoms held and Al outermost. In rev-vdW-DF2 it had the lowest surface energy of 23 endings of 9 low-index faces that aren't polar, each in its smallest cell, at chemical potentials midway between those of the film's equilibria with its two neighbouring solids. In rev-vdW-DF2's tests of this slab with Cl, CO and an adatom, a finer k-mesh than the energies' moved an energy of adsorption by up to 0.01 eV (0.7%), a wider cell (where the site was the same) by 0.01 eV (0.6%), and more held layers by 0.04 eV (2.3%), where the percentages are of those energies' mean size.", "method": "Plane-wave PAW DFT in our DFT code. rev-vdW-DF2 made the structures and vibrations, from starts that learned potentials proposed, and r²SCAN+rVV10, optB88-vdW and RPBE are single points on those structures. optB88-vdW is close kin to rev-vdW-DF2, so their agreement shows little. RPBE has no dispersion, so it binds large fragments too weakly, to the slab and to each other. A star marks what is adsorbed. Energies are electronic, with no zero-point energy unless they say so. PET-MAD ran with D3 dispersion. The slab is Al66Ta18, with its lowest 48 atoms held, in a cell of 1.40 nm² by 27.5 Å, with a dipole correction. Its k-mesh is 2×2 shifted for structures and 3×3 for energies, which are extrapolated from a Gaussian smearing of 0.2 eV. Each energy had a search for lower electronic states. rev-vdW-DF2's also tested for a magnet, and the other methods have spin only where it found one. In a bond or a structure the slab's atoms are marked (s) and the layer's (l), and z is from the slab's highest atom under the layer alone. Atoms count as bonded within 1.22 times the sum of their covalent radii plus 0.1 Å, and hollows of different stacking aren't told apart. Wavenumbers are with the slab held still, so by the reduced mass the stretch of a bond to one of its atoms is too low, by up to about half where that atom is much the lighter. The layer is held still too, so the stretch of a heavy atom's bond to one of its light atoms can be several times too low. The layer's copies are spectators, and whatever the equation names is added to them. Every structure has that same count, which stay whole on the slab but are arranged anew, and its energy is taken against the layer alone, as its own search arranged it, which needn't be the lowest way. What is added can squeeze the spectators into the rest of a small cell, which can cost more than on a wide face at this coverage. Only a metal atom that is added, bare or in a complex, may bond to spectators, and not if one of its ligands is their like. Any other bond to one counts as another species, and so as another step. Whether such a layer would form, or last at a process's temperature, isn't tested here.", "the_layer_alone_in_rev-vdW-DF2": {"copies_by_their_bonds": {"N to 2 Al": 5}}, "known_errors": ["Against 9 binding energies of H, O and small molecules on Ru, Rh and Ir, derived from measurements, the mean absolute error was 0.33 eV (29% of the mean size) in rev-vdW-DF2, 0.49 (43%) in r²SCAN+rVV10, 0.33 (29%) in optB88-vdW and 0.29 (25%) in RPBE. In rev-vdW-DF2, all of them were too strong. RPBE's error is mostly that of NH₃ and two alkanes, which it binds too weakly or not at all. In rev-vdW-DF2, 7 differences between them of over 0.2 eV (0.61 on average) were 25% off, and 100% had the right sign. So rev-vdW-DF2 missed our pass mark (0.2 eV and 25%, with differences under 50% off and 85% right in sign). Trends between faces are barely tested. No measured case had a halogen, a precursor or a large ligand, or was on Mo or a compound.", "In all 26 whole reactions that were checked against tabulated enthalpies (of metal halides, carbonyls and RuO₄), all four methods put the way from the gaseous precursor to the film too far uphill, by a mean 1.6 to 1.9 eV a molecule (47% to 57% of the mean size). Their spread doesn't show this error, and how it's shared among the steps is unknown.", "That check is of clean faces. Among spectators only two values were checked, water's binding among O on Ru and CO's barrier to burning among O on Rh (with 0.44 of a layer, against the measured 0.5), and the mean absolute error was 0.18 eV (20% of the mean size) in rev-vdW-DF2, 0.33 (37%) in r²SCAN+rVV10, 0.18 (21%) in optB88-vdW and 0.27 (30%) in RPBE. These are too few for a pass.", "A lower arrangement may exist. A fragment that is no step's reactant has seldom had such a start.", "Of 161 random states and tops on covered faces, a search twice as long from another seed found one lower by over 0.1 eV for 29 (18%), by 1.12 eV at most, and only a higher one for 25. It found one for 1 of the 2 that had none.", "In 14 random cases with no spin in the narrower cells, VASP's r²SCAN+rVV10 gave the saddles' heights over their two ends within 0.008 eV of this program's on average (1.0% of their mean size), and 0.04 eV at worst."], "search": "The learned potential PET-MAD relaxed 56 starts, and then 32 changes to the lowest. The starts brought the free molecule down onto the layer or into a hole in it, or took its poses from the clean face, so a lower form may lie behind a barrier. Some were set aside, as it broke up (9 starts); one of the slab's atoms left its site (1 start). Another learned potential relaxed the lowest again. DFT relaxed 5 of the proposed structures.", "reaction": "Al(CH3)3(g) → Al(CH3)3*", "its_energy_eV": {"covered": {"rev-vdW-DF2": -0.52, "r²SCAN+rVV10": -0.57, "optB88-vdW": -0.69, "RPBE": 0.27, "range": "0.96 eV, 187% of their mean size (0.17 eV without RPBE)", "signs": "differ, but only by RPBE's"}, "clean": {"rev-vdW-DF2": -1.18, "r²SCAN+rVV10": -1.39, "optB88-vdW": -1.12, "RPBE": -0.26}}, "rise_from_the_clean_face_eV": {"rev-vdW-DF2": 0.65, "r²SCAN+rVV10": 0.82, "optB88-vdW": 0.44, "RPBE": 0.54, "range": "0.38 eV, 62% of their mean size (0.38 eV without RPBE)", "signs": "agree"}, "in_rev-vdW-DF2": {"bonded": "it lies clear of the slab", "bonded_on_the_clean_face": "Al to 2 Al and 1 Ta; C to 1 Al (×2)", "bonds_to_the_slab_Å": "none, and the nearest contact is 3.19 Å", "own_bonds_Å": {"Al1–C2": 1.97, "Al1–C6": 1.97, "Al1–C10": 1.97}, "bader_charge_e": -0.03, "bader_charges_e": {"Al1": 2.25, "C2": -0.73, "C6": -0.72, "C10": -0.73}, "work_function_eV": {"the_layer_alone": 3.1, "with_it": 3.14}, "wavenumbers_cm-1": "25 43 48 56 67 80 83 128 136 163 176 183 504 541 556 572 623 634 693 731 732 1173 1175 1181 1391 1394 1398 1400 1402 1406 2904 2906 2919 2970 2971 2981 3000 3000 3010", "to_the_nearest_spectators_Å": ["H12–H(l) 2.49", "H13–H(l) 2.49", "H4–H(l) 2.53"], "structure_Å": "Al1 0.00 0.00 4.46; C2 -1.71 0.89 4.09; H3 -1.74 1.91 4.52; H4 -1.85 1.02 3.00; H5 -2.58 0.34 4.47; C6 0.02 -1.76 5.36; H7 -0.77 -2.43 5.00; H8 -0.15 -1.61 6.44; H9 0.99 -2.28 5.26; C10 1.68 0.96 4.11; H11 1.66 1.98 4.52; H12 2.56 0.44 4.53; H13 1.85 1.06 3.02; H(l) 4.49 -0.13 3.06; H(l) 2.49 3.10 1.75; H(l) -2.62 3.07 1.74"}, "notes": ["Al(CH3)3* is bound differently on the clean face (Al to 2 Al and 1 Ta; C to 1 Al (×2)), so the two faces' values are of unlike states."], "doubts": ["Some of these results are doubtful; see the notes after them."], "notes_on_the_results": {"doubts": ["On PET-MAD 9 of 56 starts of Al(CH3)3* broke up, so it may split where it reaches the slab, as most of those starts put it in a ready hole in the layer. Its state is only the lowest that stayed whole.", "In rev-vdW-DF2 2 of 5 starts of Al(CH3)3* on the clean face didn't stay as they were. The lowest of those became Al(CH3)2* + CH3*, 0.03 eV above the given state, which may be short-lived."]}, "run_times": ["a search for a fragment's layers with the learned potential PET-MAD (174 atoms): 5,022 s on 16 vCPUs (AMD EPYC).", "anneals by molecular dynamics, and relaxations with a learned potential, and not DFT (129 atoms): 74 s on one shared H100.", "relaxations with a learned potential, and not DFT, 2 runs (129 to 142 atoms): 1 to 2 s each on one shared H100.", "rev-vdW-DF2 relaxation of a slab in our DFT code, 9 runs (129 to 142 atoms): 98 to 547 s each on 16 vCPUs (AMD EPYC, Intel Xeon).", "rev-vdW-DF2 single point on a slab in our DFT code, with a search for lower electronic states, 7 runs (129 to 142 atoms): 41 to 1,383 s each on 16 vCPUs (AMD EPYC, Intel Xeon).", "a search for a fragment's poses with the learned potential PET-MAD (97 atoms): 1,366 s on 16 vCPUs (Intel Xeon).", "a search for a fragment's poses among spectators with the learned potential PET-MAD (142 atoms): 1,572 s on 16 vCPUs (AMD EPYC).", "r²SCAN+rVV10 single point on a slab in our DFT code, with a search for lower electronic states, 4 runs (129 to 142 atoms): 185 to 524 s each on 16 vCPUs (AMD EPYC, Intel Xeon).", "optB88-vdW single point on a slab in our DFT code, with a search for lower electronic states, 4 runs (129 to 142 atoms): 57 to 97 s each on 16 vCPUs (AMD EPYC).", "RPBE single point on a slab in our DFT code, with a search for lower electronic states, 4 runs (129 to 142 atoms): 44 to 58 s each on 16 vCPUs (AMD EPYC).", "rev-vdW-DF2 force constants of an adsorbate by finite differences in our DFT code, 3 runs (142 atoms): 424 to 1,185 s each on 16 vCPUs (AMD EPYC, Intel Xeon).", "rev-vdW-DF2 relaxation with a molecule's height held in our DFT code, with the learned potential PET-MAD choosing the steps, 2 runs (142 atoms): 72 to 80 s each on 16 vCPUs (AMD EPYC)."]}